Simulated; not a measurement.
{"formula": "Sc6As2PSe3", "space_group": "C2/m", "property": "optical response and colour of a metal", "method": {"name": "r²SCAN", "program": "dft", "known_error": "In our tests on 21 metals, its reflectance near 633 nm missed the measured one by 4 percentage points in the median, but by 19 to 28 in copper, TiN and AuAl₂, and in an earlier test by 38 in VN."}, "notes": ["The spectrum is that of independent particles, without local fields or spin–orbit coupling. The free electrons' damping isn't calculated, but taken as 0.1 eV. The transitions between bands are smeared by 0.1 eV, and their lifetimes, which would smooth peaks and dips, are left out.", "A reflectance is a flat surface's at normal incidence, and the colour is that of its mirror reflection in daylight. They and ε are means over polarisations. The film is free-standing and has that mean ε, and the sunlight is AM1.5G. The sphere is far smaller than the wavelength, and a value for a range is a mean over photon energy.", "The lowest plasmon is taken as the first energy at which ε₁ rises through zero with an ε₂ under 2, or under 5 if that zero is sharp. The strongest peak of energy loss can lie far higher."], "values": {"unscreened_plasma_energy_of_free_electrons_eV": 3.77, "least_unscreened_plasma_energy_over_polarisations_eV": 3.11, "polarisation_of_plasmon_and_onset": "in the direction in which the crystal conducts best", "lowest_plasmon_eV": 1.44, "interband_onset_eV": null, "width_of_clear_window_above_plasmon_eV": 0.0, "reflectance_percent": {"450 nm": 33, "550 nm": 28, "633 nm": 25, "650 nm": 25}, "permittivity_at_633_nm": {"ε1": 5.7, "ε2": 5.2}, "interband_ε2": {"0.5 eV": 13, "0.75 eV": 4.4, "1 eV": 8.1, "1.25 eV": 3.7, "1.5 eV": 3.2, "2 eV": 5.1, "3 eV": 7.9, "5 eV": 9.8}, "colour_CIELAB": {"L*": 60, "a*": -1, "b*": -6, "C*": 6}, "sunlight_absorbed_by_an_opaque_piece_percent": 59, "daylight_through_a_10_nm_film_percent": 53, "width_of_hyperbolic_range_eV": 0.0, "absorption_of_a_small_sphere_in_water_um2_per_um3": {"400 to 700 nm": 12, "700 to 1350 nm": 16}, "mean_interband_ε2_from_800_to_2500_nm": 5.6}, "structure": {"cell": {"a": 16.838, "b": 3.836, "c": 7.736, "beta": 103.83}, "sites": [["Sc", "4i", 0.1588, 0, 0.0866], ["Sc", "4i", 0.1686, 0, 0.5745], ["Sc", "4i", 0.4978, 0, 0.7688], ["As", "4i", 0.3333, 0, 0.6673], ["P", "2a", 0, 0, 0], ["Se", "2c", 0, 0, 0.5], ["Se", "4i", 0.3323, 0, 0.1669]], "relaxed_in": "r²SCAN", "starting_structure": "a calculated one from the Alexandria database"}, "ground_state": {"method": "r²SCAN", "program": "dft", "energy_above_hull_meV_per_atom": 8, "magnetic_order": "none"}, "notes_on_the_results": {"notes": ["The free electrons' plasma energy is 3.77 eV (4.2 along b, 3.9 at 27° from a and 3.1 at 13° from c). The plasmon is given for light polarised in the direction in which the crystal conducts best. With the transitions between bands, the lowest plasmon lies at 1.44 eV, where that polarisation's ε₁ rises through zero and ε₂, with the free electrons' part, is 2.2. With such a loss a zero counts only if its width is under a fifth of its energy, and this one's width is 0.20 eV, which depends on the assumed damping.", "Up to 8 eV, the mean ε₂ of the transitions between bands has local peaks of 8.9 at 1.0 eV and 9.8 at 5.0 eV. For light polarised in the direction in which the crystal conducts best, the ε₂ of the transitions between bands is already over 1 at 0.3 eV, the lowest energy that is looked at, so no onset is given. It is over 1 at the plasmon, so no clear window, in which it would stay under 1, opens there.", "At 633 nm, depending on the polarisation, the reflectance runs from 24 to 28%, a contrast of 5 points by the unrounded values.", "Between 0.5 and 5 eV, a small sphere of it in water absorbs with its most prominent peak at 1.30 eV, where its cross-section for each volume is 41 μm² per μm³ and ε is −3.4 + 2.5i for the polarisation that absorbs most. The sphere's plasmon needs ε₁ near −3.5 and a small ε₂.", "From 5.53 eV to 6.58 eV, ε₁ is negative for one polarisation and positive for another, and that is the widest of several such stretches. But to count as hyperbolic it has to be larger in size than ε₂ in both, and no such range is 0.05 eV wide. Within that stretch it comes nearest at 6.28 eV, where ε is −0.85 + 5.7i along b and 0.88 + 6.0i at 36° from c."]}, "run_times": {"this_property": ["r²SCAN single point with independent-particle optics (12 atoms, 288 k-points, 144-point k-mesh for the optics, 176 bands, k·p interpolation between the k-points): 62 s on 16 vCPUs (AMD EPYC)."]}}